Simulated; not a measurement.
{"formula": "Fe2Ni3Pt", "space_group": "C2/m", "property": "orbital make-up of the electronic states", "method": {"name": "r²SCAN, with Löwdin's projections of the states", "program": "our DFT code", "known_error": "In our tests on 61 crystals, our DFT code and VASP agreed within 0.05 eV on a centre and 1 point on a share nine times in ten, but another choice of orbitals often changes a share by 10 to 60% of itself, and typically moves a centre by 0.1 eV, or by 0.3 for an early metal's d and 0.7 for a metal's p."}, "notes": ["Our DFT code projects the states on free atoms' orbitals, made orthogonal by Löwdin's method, and our own script averages over energy, so counts and shares are approximate.", "A shell's centre is the mean energy of the middle 80% of its filled states, over all its element's atoms, and its marks are the means around their 10% and 90% points. Its count includes its share of the bonds, so a formally empty shell has one too.", "Energies are from the Fermi level, and states are counted down to −12 eV. A shell may have gaps between its marks, so its centre is a mean and needn't be a level. Weight in a distant band can pull a mark far out, and the centre too.", "Densities of states are of both spins, and are converged to about 5%, except beside narrow peaks and in dips. Those at the Fermi level are averaged over about 0.1 eV, so beside a steep edge they take in its tail.", "The rest of the states lies in shells that aren't named, such as most elements' outer s, or in no orbital, as between the atoms. Most metals' empty p shells aren't projected on, so their neighbours' counts and shares take in part of that weight.", "These states are calculated without spin–orbit coupling, which would split Pt 5d.", "The remaining notes are on the crystal's structure and ground state.", "r²SCAN puts the magnetic metals Cr, Fe and Co too low in energy beside many of their compounds, so one that has been made can seem unstable, most of all where that element is among its competing phases.", "r²SCAN can give a metal moments that are too large, or that the real one lacks, and can choose the wrong order."], "values": {"filled_shells": {"Fe 3d": {"electrons_per_atom": 6.6, "centre_eV": -3.47, "lower_mark_eV": -5.6, "upper_mark_eV": -1.1}, "Ni 3d": {"electrons_per_atom": 8.8, "centre_eV": -2.21, "lower_mark_eV": -4.2, "upper_mark_eV": -0.8}, "Pt 5d": {"electrons_per_atom": 9.1, "centre_eV": -4.07, "lower_mark_eV": -6.0, "upper_mark_eV": -1.4}}, "states_at_the_fermi_level_per_eV_per_atom": 0.72, "mean_states_per_eV_per_atom_in_ranges_from_the_fermi_level": {"−1.5 to 0 eV": 1.35, "−0.3 to 0 eV": 0.81, "0 to 0.3 eV": 0.71, "0 to 1.5 eV": 0.86}, "shares_at_the_fermi_level_percent": {"Ni 3d": 55, "Fe 3d": 24, "Pt 5d": 6, "the rest": 15}, "states_at_the_fermi_level_per_eV_per_atom_of_its_element": {"Fe 3d": 0.51, "Ni 3d": 0.79, "Pt 5d": 0.25}}, "structure": {"cell": {"a": 13.193, "b": 3.554, "c": 7.369, "beta": 123.88}, "sites": [["Fe", "4i", 0.0871, 0, 0.2306], ["Fe", "4i", 0.2595, 0, 0.1513], ["Ni", "4i", 0.0838, 0, 0.6978], ["Ni", "4i", 0.2481, 0, 0.6187], ["Ni", "4i", 0.4182, 0, 0.5411], ["Pt", "4i", 0.4108, 0, 0.0395]], "relaxed_in": "r²SCAN", "starting_structure": "a calculated one from the Alexandria database"}, "ground_state": {"method": "r²SCAN", "program": "our DFT code", "energy_above_hull_meV_per_atom": 64, "magnetic_order": "ferromagnetic"}, "notes_on_the_results": {"notes": ["Within 1.5 eV of the Fermi level the density of states, per eV and atom and averaged over about 0.1 eV, is highest (2.47) at −1.30 eV. Within 1.5 eV of the Fermi level it is lowest (0.70) at +0.05 eV."]}, "run_times": {"this_property": ["Our DFT code, r²SCAN single point with density of states (12 atoms, 11×11×11 k-mesh, 20×20×20 k-mesh for the density of states, spin-polarised): 11 min on 16 vCPUs (Intel Xeon)."]}}